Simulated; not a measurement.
{"formula": "CuZnCoF6", "space_group": "C2/c", "property": "refractive index and optical absorption", "method": {"name": "r²SCAN+U by independent particles, moved to HSE06's gap, without excitons, local fields, phonons or spin–orbit coupling", "program": "dft", "known_error": "We have no test on magnets, and in our tests on 54 other crystals with direct gaps over 1.2 eV, it missed the refractive index measured below the gap by 3% on average."}, "notes": ["The onsets share the error of HSE06's gap. In our tests on 44 magnetic insulators of 3d metals, HSE06 missed the measured gap, mostly an edge of absorption, by 0.7 eV on average, and was usually too wide.", "The remaining notes are on the crystal's structure and ground state.", "r²SCAN+U can choose the wrong magnetic order, or give one to a crystal that really has none."], "caution": "Some of these results are doubtful; see the notes after them.", "structure": {"cell": {"a": 5.088, "b": 9.118, "c": 8.843, "beta": 91.4}, "sites": [["Cu", "4a", 0, 0, 0], ["Zn", "4e", 0, 0.3217, 0.25], ["Co", "4e", 0, 0.653, 0.25], ["F", "8f", 0.1622, 0.1492, 0.3767], ["F", "8f", 0.1791, 0.4908, 0.3724], ["F", "8f", 0.1809, 0.1849, 0.8648]], "relaxed_in": "r²SCAN+U (U = 2.3 eV on Co)", "starting_structure": "a calculated one from the Alexandria database"}, "values": {"refractive_index_at_long_wavelengths": 1.57, "electronic_permittivity": 2.47, "refractive_index_at_589_nm": 1.59, "refractive_index_at_589_nm_by_polarisation": {"at 12° from c": 1.58, "along b": 1.58, "at 13° from a": 1.62}, "birefringence_at_long_wavelengths": 0.039, "birefringence_at_589_nm": 0.043, "abbe_number": 32, "onset_of_direct_absorption_at_1_per_μm_eV": 3.44, "onset_above_band_gap_eV": 0.11, "onset_of_direct_absorption_at_10_per_μm_eV": 4.58, "direct_absorption_at_589_nm_per_μm": 0, "efficiency_of_an_ideal_solar_cell_0.5_μm_thick_by_direct_absorption_percent": 1.1}, "ground_state": {"method": "r²SCAN+U", "program": "dft", "energy_above_hull_meV_per_atom": 49, "magnetic_order": "antiferromagnetic", "kind_of_order_is_decided_in_this_method": false}, "notes_on_the_results": {"notes": ["Every transition is moved up by 2.19 eV, which makes the least direct gap 3.33 eV, as in HSE06. That is also its band gap.", "The transition across r²SCAN+U's least direct gap is forbidden or nearly so: its Kane energy 2|p|²/m is under 0.01 eV. No transition at that point up to 3.0 eV higher has a mean Kane energy of 1 eV.", "Some polarisation reaches 1 per μm at 3.42 eV, and at 3.87 eV all of them do, a spread of 0.44 eV. The first polarisation lies nearly perpendicular to the ab plane and the last nearly perpendicular to the bc plane, 72° apart. In between, the strongest absorption falls back to 0.02 per μm, at 3.72 eV.", "Up to 10 eV, the mean ε₂, smoothed by 0.1 eV, has peaks of 0.19 at 3.5 eV, 0.75 at 4.7 eV, 0.71 at 5.4 eV and 0.49 at 6.1 eV.", "The shift exceeds the gap that it corrects, so the strength of the absorption near the edge is uncertain. Where that absorption is strong, the index is uncertain too, even at long wavelengths. In a magnet one shift for all transitions is crude, and those within an ion's own shell, which colour many such crystals, are missing.", "The remaining notes are on the crystal's structure and ground state.", "The crystal's relaxation began in space group P-31c with 18 atoms in the primitive cell, and didn't keep that symmetry.", "The magnetic order is undecided, since the lowest states are too close to rank with confidence.", "The crystal has moments on Cu, which has no U, and in our tests on such compounds the gap in r²SCAN+U was typically a third of HSE06's."]}, "run_times": {"this_property": ["HSE06 single point with band energies (36 atoms, 16 k-points, bands at 4 k-points, spin-polarised): 2.1 min on 16 vCPUs (AMD EPYC).", "r²SCAN+U single point with independent-particle optics, 2 runs (36 atoms, 160 k-points, spin-polarised): 2.0 min (1 k-point for the optics, 65 empty bands) and 44 min (115 empty bands, k·p interpolation between the k-points) on 16 vCPUs (AMD EPYC).", "Together these used 13 vCPU-hours."]}}